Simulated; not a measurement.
{"material": "amorphous Ni₅₀B₃₀W₂₀", "nominal_atomic_percent": {"B": 30.0, "Ni": 50.0, "W": 20.0}, "how_its_cells_were_made": "The learned potential PET-MAD-S 1.6 cooled 6 melts of about 100 atoms (starting temperature 3800 to 4200 K) at 100 to 120 K/ps, with its pressure corrected to DFT's, to 45% of their starting temperature, and then to 300 K in a few ps. VASP, in r²SCAN at one k-point, without spin, then relaxed each glass's atoms and volume at 0 K. So fast a quench leaves more disorder than a real glass has, and the composition may really crystallise or unmix.", "cell": "Number 2 of 6. One cell's values scatter about the glass's.", "atoms_in_the_cell": {"B": 30, "Ni": 50, "W": 20}, "structure": {"method": "A learned potential's quench, relaxed in r²SCAN by VASP.", "cubic_cell_side_angstrom": 10.075, "positions_angstrom": {"B": [[7.21, 9.77, 1.91], [8.31, 0.45, 7.72], [9.92, 7.07, 9.72], [5.83, 1.98, 1.67], [6.66, 4.77, 2.29], [1.16, 9.84, 9.08], [8.77, 4.52, 4.33], [4.16, 0.55, 7.64], [1.61, 1.95, 4.45], [2.49, 3.34, 8.28], [9.47, 7.41, 3.49], [5.54, 1.65, 7.49], [4.69, 6.03, 0.51], [3.76, 4.21, 2.91], [4.39, 8.73, 3.2], [6.31, 9.01, 5.82], [5.52, 3.5, 8.11], [2.31, 5.44, 5.15], [4.76, 1.44, 3.03], [0.72, 0.09, 1.96], [6.88, 6.78, 3.16], [4.64, 7.76, 8.09], [2.06, 8.19, 6.39], [8.5, 2.83, 0.08], [5.51, 5.76, 5.9], [8.55, 1.23, 4.33], [1.85, 6.93, 0.01], [10.07, 4.29, 2.84], [9.89, 0.9, 8.43], [6.87, 9.11, 0.33]], "Ni": [[0.9, 8.68, 0.54], [10.05, 2.96, 8.66], [2.94, 8.33, 4.55], [4.1, 4.68, 7.18], [5.51, 3.33, 3.16], [6.74, 1.16, 3.35], [6.75, 6.18, 0.98], [4.36, 8.96, 6.57], [7.78, 2.95, 5.05], [4.98, 0.01, 4.53], [2.02, 2.86, 0.01], [7.01, 0.87, 5.94], [3.68, 6.77, 6.31], [5.76, 5.73, 8.88], [2.56, 6.28, 3.37], [2.35, 0.57, 0.59], [1.06, 8.41, 2.92], [4.11, 4.86, 4.73], [8.18, 8.92, 6.64], [0.06, 3.85, 0.93], [1.43, 7.8, 8.37], [8.45, 5.64, 2.68], [4.0, 4.11, 9.42], [1.08, 2.04, 2.3], [3.65, 2.34, 4.45], [4.89, 5.86, 2.56], [0.32, 0.32, 4.19], [3.42, 9.3, 8.95], [0.56, 9.53, 7.11], [1.36, 6.23, 6.6], [0.26, 8.12, 5.25], [0.36, 5.73, 4.33], [6.67, 4.99, 4.33], [1.94, 3.95, 3.62], [6.96, 4.92, 7.02], [7.49, 7.49, 9.21], [9.94, 2.86, 4.18], [5.96, 8.18, 2.2], [9.09, 9.21, 9.08], [10.02, 1.2, 0.29], [6.27, 7.34, 7.0], [1.81, 1.34, 8.11], [4.4, 1.68, 9.37], [7.28, 1.14, 0.38], [3.71, 2.33, 7.02], [5.25, 7.92, 9.94], [5.54, 7.49, 4.6], [3.45, 6.52, 9.02], [8.91, 0.64, 2.33], [3.69, 2.57, 1.67]], "W": [[2.46, 0.42, 5.85], [9.69, 1.63, 6.34], [8.55, 5.1, 9.42], [6.31, 3.64, 0.27], [2.74, 5.02, 1.16], [8.14, 6.68, 5.2], [8.08, 3.05, 2.3], [1.66, 3.51, 6.24], [6.26, 9.82, 8.28], [0.54, 6.27, 1.63], [5.59, 3.17, 5.8], [9.35, 4.4, 6.59], [7.88, 9.01, 4.01], [2.78, 0.3, 3.07], [9.21, 6.92, 7.56], [4.84, 0.1, 1.16], [3.28, 7.83, 1.5], [8.58, 8.02, 1.47], [1.17, 5.15, 8.88], [7.54, 2.52, 8.06]]}}, "density": {"method": "The volume that VASP's r²SCAN gave after the learned potential's quench.", "known_error": "Against 31 measured amorphous metals it was 3% high on average, and its root-mean-square error in a change was 9%.", "g_per_cm3": 11.3}, "resistivity": {"method": "Calculated by the Kubo–Greenwood formula, in r²SCAN without spin, by our plane-wave PAW DFT code, at 500 eV on a shifted 3×3×3 mesh. The formula's delta function is broadened to a half-width of 0.1 eV at 1/e of its height. The conductivity is averaged over the axes. The structure is VASP's relaxed one, with no thermal motion, so the temperature enters only by the Fermi function. Spin–orbit coupling, localisation beyond the cell, and a real sample's impurities, voids and surfaces are left out.", "known_error": "It narrowly missed our bar on 93 measured amorphous metals with under 40% of Mn, Fe and Co. It was about 10% low on average, and the root-mean-square error of the logarithm was 26% (32% among films), against 53% for one constant. By a split made afterwards, the 71 that are based on transition metals give 21% against 28%, with 83% of clearly different pairs in the right order, where our bar is 85%. All ten that measure over 300 µΩ cm came out at 0.4 to 0.7 of that. Only one of the 93 held nitrogen, and none was a boride or phosphide of an early transition metal.", "at_300_k_microohm_cm": 169.0, "at_other_broadenings_microohm_cm": {"0.05 eV": 167.0, "0.2 eV": 169.0, "0.4 eV": 167.0}, "notes_on_the_results": {"cautions": ["Among the checked alloys that were calculated at 100 to 200 µΩ cm, one constant did as well as this method (22%), so a small difference from another such alloy may not be real."]}}, "density_of_states": {"method": "Our sums over the same levels, in r²SCAN without spin, by our plane-wave PAW DFT code, each broadened by exp(−x²/s²) with s = 0.15 eV, and counting both spins.", "known_error": "It wasn't checked against measurements. A measured Sommerfeld coefficient is larger than the bare one, by the electrons' coupling to vibrations and spins.", "at_the_fermi_level_per_ev_and_atom": 0.57}, "run_times": ["r²SCAN ground state and Kubo–Greenwood sums in our DFT code (100 atoms): 130 s on 16 vCPUs (AMD EPYC)."]}